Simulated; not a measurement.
{"formula": "Nb2OsB2", "space_group": "P4/mnc", "property": "plasma frequency and Fermi velocity", "method": {"name": "r²SCAN", "program": "The DFT code and BoltzTraP2 26.3.1", "known_error": "In our tests on 28 metals, its plasma frequencies missed the measured ones by 13% in the median and were mostly too high, most of all in the magnets Fe and FeSn, at 1.7 and 2.6 times the measured."}, "notes": ["BoltzTraP2 interpolated the bands from 224 irreducible k-points. The sums over the Fermi surface are at 300 K, without spin–orbit coupling. The plasma frequency is Drude's, unscreened. All electrons are taken to have one mean free path λ, which isn't calculated. Correlations that make electrons heavier are left out."], "values": {"plasma_frequency_eV": 2.88, "rms_fermi_velocity_1e5_m_per_s": 2.87, "resistivity_times_mean_free_path_1e-16_ohm_m2": 18.5, "lowest_plasma_frequency_eV": 2.8, "highest_plasma_frequency_eV": 3.02, "resistivity_times_mean_free_path_along_best_axis_1e-16_ohm_m2": 16.4, "resistivity_times_mean_free_path_along_worst_axis_1e-16_ohm_m2": 19.8}, "structure": {"cell": {"a": 5.899, "c": 6.864}, "sites": [["Nb", "8h", 0.1643, 0.3137, 0], ["Os", "4e", 0, 0, 0.2798], ["B", "8g", 0.114, 0.614, 0.25]], "relaxed_in": "r²SCAN", "starting_structure": "a calculated one from the Materials Project"}, "ground_state": {"method": "r²SCAN", "program": "dft", "energy_above_hull_meV_per_atom": 24, "magnetic_order": "none"}, "notes_on_the_results": {"notes": ["The plasma frequency is 2.80 eV in the ab plane and 3.02 along c, with a root mean square of 2.88. On their own k-mesh, these sums have 0.46 states per eV and atom at the Fermi level.", "The resistivity times λ is 19.8 × 10⁻¹⁶ Ω m² in the ab plane and 16.4 along c, with a harmonic mean of 18.5."]}, "run_times": {"this_property": ["r²SCAN single point with band energies, 5 runs (20 atoms, 192 k-points): from 11 s (bands at 45 k-points) to 30 s (bands at 320 k-points) on 16 vCPUs (AMD EPYC), summing to 96 s.", "BoltzTraP2, band interpolation and Boltzmann transport, 3 runs (20 atoms): from 3 s (8 bands, 45 irreducible k-points) to 3 s (9 bands, 224 irreducible k-points) on 4 vCPUs (AMD EPYC), summing to 9 s.", "Together these used 26 vCPU-minutes."]}}